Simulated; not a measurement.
{"formula": "Mg3Pt12Sb", "space_group": "P4/mmm", "property": "plasma frequency and Fermi velocity", "method": {"name": "r²SCAN", "program": "The DFT code and BoltzTraP2 26.3.1", "known_error": "In our tests on 28 metals, its plasma frequencies missed the measured ones by 13% in the median and were mostly too high, most of all in the magnets Fe and FeSn, at 1.7 and 2.6 times the measured."}, "notes": ["BoltzTraP2 interpolated the bands from 1356 irreducible k-points. The sums over the Fermi surface are at 300 K, without spin–orbit coupling. The plasma frequency is Drude's, unscreened. All electrons are taken to have one mean free path λ, which isn't calculated. Correlations that make electrons heavier are left out."], "structure": {"cell": {"a": 3.945, "c": 15.935}, "sites": [["Mg", "1a", 0, 0, 0], ["Mg", "2g", 0, 0, 0.2439], ["Pt", "1c", 0.5, 0.5, 0], ["Pt", "1d", 0.5, 0.5, 0.5], ["Pt", "2h", 0.5, 0.5, 0.2458], ["Pt", "4i", 0, 0.5, 0.1225], ["Pt", "4i", 0, 0.5, 0.3682], ["Sb", "1b", 0, 0, 0.5]], "relaxed_in": "r²SCAN", "starting_structure": "a calculated one from the Alexandria database"}, "values": {"plasma_frequency_eV": 4.03, "rms_fermi_velocity_1e5_m_per_s": 3.66, "resistivity_times_mean_free_path_1e-16_ohm_m2": 12.2, "lowest_plasma_frequency_eV": 3.02, "highest_plasma_frequency_eV": 4.44, "resistivity_times_mean_free_path_along_best_axis_1e-16_ohm_m2": 10.1, "resistivity_times_mean_free_path_along_worst_axis_1e-16_ohm_m2": 20.2}, "ground_state": {"method": "r²SCAN", "program": "dft", "energy_above_hull_meV_per_atom": 20, "magnetic_order": "none"}, "notes_on_the_results": {"notes": ["The plasma frequency is 4.44 eV in the ab plane and 3.02 along c, with a root mean square of 4.03. On their own k-mesh, these sums have 0.72 states per eV and atom at the Fermi level.", "The resistivity times λ is 10.1 × 10⁻¹⁶ Ω m² in the ab plane and 20.2 along c, with a harmonic mean of 12.2."]}, "run_times": {"this_property": ["r²SCAN single point with band energies, 10 runs (16 atoms, 196 k-points): from 11 s (bands at 44 k-points) to 44 s (bands at 678 k-points) on 16 vCPUs (AMD EPYC), summing to 5.0 min.", "BoltzTraP2, band interpolation and Boltzmann transport, 5 runs (16 atoms): from 3 s (12 bands, 44 irreducible k-points) to 18 s (12 bands, 1,356 irreducible k-points) on 4 vCPUs, summing to 34 s.", "Together these used 82 vCPU-minutes."]}}